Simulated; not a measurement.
{"formula": "NaInPaCl6", "space_group": "P-31c", "property": "relaxed structure and formation energy", "method": {"name": "r²SCAN+rVV10", "program": "dft", "known_error": "On compounds of Pa to Cm in our tests, with or without rVV10, it missed over 50 measured formation enthalpies by 0.07 to 0.08 eV per atom and 147 volumes by 2.2% on average. Its competing phases and elements may have used any of our builds. Put on one zero, their energies agreed within 0.13 meV per atom in nine of ten, but about one magnetic run in fifty ended in another state."}, "notes": ["A learned potential took the relaxation's first steps, and DFT finished it. No distortion of lower symmetry was looked for, except any that an order of spins or orbitals brings, so the crystal may be unstable against one.", "The values with spin–orbit coupling rest on a further run, with no atom moved and the spins started along c. All the others leave it out. With Pa to Cm we haven't tested the coupling's effect on the formation energy against measurement, and it can differ much between functionals and between programs.", "The hull is built from a list of measured and predicted phases of these elements, in the same method. Most of those were relaxed by a learned potential and then loosely by DFT, which in a few left the potential's cell as it was.", "In our tests the cohesive energies of Th to Cm missed by up to 1 eV per atom.", "The formation energy is relative to bcc Na, fcc In, tetragonal Pa and Cl₂ molecules.", "Our list of phases has no other structure of this formula, so none was compared.", "Few compounds of Pa have been made, so a missing competing phase is likelier than usual.", "A partly filled 5f shell has several states in r²SCAN, and a calculation can end in one that is up to 0.1 eV per atom above the lowest, with another gap and another ranking of the magnetic orders.", "The moments on protactinium are the spins alone, without the orbital moment, which opposes the spin and is usually as large or larger. The real moments on protactinium, and their order, may be quite different, or they may vanish.", "Protactinium has no stable isotope, so this crystal is radioactive.", "With spin–orbit coupling a gap in r²SCAN+rVV10 is usually too narrow, so it needn't be nearer the real one than the gap without.", "r²SCAN+rVV10 can choose the wrong magnetic order, or give one to a crystal that really has none."], "caution": "Some of these results are doubtful; see the notes after them.", "values": {"formation_energy_eV_per_atom": -1.961, "energy_above_hull_meV_per_atom": 18, "cohesive_energy_eV_per_atom": 4.02, "band_gap_eV": 1.3, "gap_is_direct": false, "least_direct_gap_eV": 1.32, "density_g_per_cm3": 3.43, "volume_Å3_per_atom": 31.28, "magnetic_order": "ferromagnetic", "kind_of_order_is_decided_in_this_method": false, "net_moment_μB_per_formula_unit": 1.0, "formation_energy_with_spin_orbit_eV_per_atom": -1.957, "band_gap_with_spin_orbit_eV": 1.02, "dimensions_of_bonding": 3, "is_polar": false, "nearest_neighbours_Å": {"Pa–Cl": 2.66, "Na–Cl": 2.78, "In–Cl": 3.12}, "neighbours": {"Na": "6 Cl at 2.78 Å [NaCl₆ octahedron, angles 80 to 95°]", "In": "6 Cl at 3.12 Å [InCl₆ octahedron]", "Pa": "6 Cl at 2.66 Å [PaCl₆ octahedron, angles 84 to 95°]", "Cl": "1 Pa at 2.66 Å, 1 Na at 2.78 Å and 1 In at 3.12 Å"}, "lowest_mixture_of_other_formulas": [{"formula": "Na2PaCl6", "space_group": "P4_2/mnm", "share_of_atoms": 0.5, "formation_energy_eV_per_atom": -2.232, "structure_is_from": "OQMD"}, {"formula": "PaCl4", "space_group": "I4_1/a", "share_of_atoms": 0.278, "formation_energy_eV_per_atom": -2.297, "structure_is_by_analogy": true}, {"formula": "In7Cl9", "space_group": "Pa-3", "share_of_atoms": 0.198, "formation_energy_eV_per_atom": -1.137, "structure_is_from": "the Materials Project"}, {"formula": "In", "share_of_atoms": 0.025}], "energy_above_that_mixture_meV_per_atom": 18}, "structure": {"cell": {"a": 7.095, "c": 12.917}, "sites": [["Na", "2c", "1/3", "2/3", 0.25], ["In", "2b", 0, 0, 0], ["Pa", "2d", "2/3", "1/3", 0.25], ["Cl", "12i", 0.0132, 0.3746, 0.6325]], "relaxed_in": "r²SCAN+rVV10", "before_relaxation": {"source": "a calculated one from the Alexandria database", "space_group": "P-31c", "cell": {"a": 7.216, "c": 13.667}, "sites": [["Na", "2c", "1/3", "2/3", 0.25], ["In", "2b", 0, 0, 0], ["Pa", "2d", "2/3", "1/3", 0.25], ["Cl", "12i", 0.0208, 0.3736, 0.6391]]}}, "notes_on_the_results": {"notes": ["Through its 6 Cl, Na shares edges with 3 Pa, and corners with 6 In. Through its 6 Cl, In shares corners with 6 Na and 6 Pa. Through its 6 Cl, Pa shares edges with 3 Na, and corners with 6 In.", "The PaCl₄ in the mixture lies 2 meV per atom below a measured form, which is in space group I4_1/amd (COD 4031206).", "The magnetic order is undecided, since the lowest states are too close to rank with confidence. The spins lie 7.1 Å or more apart and hardly couple, so they would be paramagnetic at all but the lowest temperatures.", "The band gap is indirect, from Γ to a point near k = (0.33, 0.33, 0.35). Both edges of the gap belong to the majority spin. The least direct gap within one spin lies at a point near k = (0.33, 0.33, 0.35). r²SCAN puts the filled 5f levels of protactinium too high and the empty ones too low, so the real gap may be much wider than r²SCAN's, as it was by 1.5 to 2 eV in our tests of three dioxides. Here k is in the reciprocal axes of the conventional cell."]}, "run_times": {"relaxation_and_ground_state": ["The learned potential PET-MAD, first guess at the structure, which DFT may not use (18 atoms): 19 s on 4 vCPUs (AMD EPYC).", "r²SCAN+rVV10 single point, 5 runs (spin-polarised): from 7 s (36 atoms, 9 k-points, light settings) to 21 s (18 atoms, 32 k-points) on 16 vCPUs, summing to 61 s.", "r²SCAN+rVV10 single point, 5 runs (18 atoms, light settings): from 6 s (12 k-points) to 13 s (12 k-points, spin-polarised) on 4 vCPUs (AMD EPYC), summing to 49 s.", "r²SCAN+rVV10 relaxation, 3 runs (18 atoms, spin-polarised): from 9 s to 17 s (both of those: 75 k-points, 2 steps) on 16 vCPUs (AMD EPYC), summing to 40 s.", "r²SCAN+rVV10 single point with band energies, 3 runs (18 atoms, spin-polarised): from 10 s (12 k-points, bands at 8 k-points) to 14 s (75 k-points, bands at 25 k-points) on 16 vCPUs, summing to 37 s.", "r²SCAN+rVV10+SOC single point with band energies, 2 runs (18 atoms, 12 k-points): 15 s (bands at 8 k-points) and 23 s (with a search for the band edges over many further k-points) on 16 vCPUs (AMD EPYC).", "Together these used 51 vCPU-minutes."]}}